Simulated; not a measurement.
{"formula": "ScRhTe", "space_group": "F-43m", "property": "quasiparticle band gap", "method": {"name": "G₀W₀ from r²SCAN with the DFT code's correction for the incomplete basis, without phonons or spin–orbit coupling, but for the values that name the coupling", "program": "The DFT code, with the basis correction from", "known_error": "In our tests on 13 compounds of Ru, Pd, Os, Ir or Pt, G₀W₀ from r²SCAN with the basis correction and the self-energy's diagonal alone missed 8 measured band gaps by 0.1 eV on average (by 13% in the median) and by 0.3 at worst, and was too wide in 5 and too narrow in 3. It lay from 0.12 eV below to 0.54 eV above the 5 measured optical gaps, which excitons can lower, and differed from them by 10% in the median. Spin–orbit coupling was included in those tests. No compound of Rh was in those tests."}, "notes": ["For the gap with spin–orbit coupling, each band edge is moved as the coupling moves it in r²SCAN."], "structure": {"cell": {"a": 6.276}, "sites": [["Sc", "4a", 0, 0, 0], ["Rh", "4c", 0.25, 0.25, 0.25], ["Te", "4b", 0.5, 0.5, 0.5]], "relaxed_in": "r²SCAN", "starting_structure": "a calculated one from the Materials Project"}, "values": {"band_gap_eV": 0.78, "gap_type": "direct", "valence_top_at": "Γ", "conduction_bottom_at": "Γ", "least_direct_gap_eV": 0.78, "numerical_error_eV": 0.25, "quasiparticle_weight_at_valence_top": 0.75, "quasiparticle_weight_at_conduction_bottom": 0.79, "gap_between_the_same_states_in_r²SCAN_eV": 0.84, "gap_between_the_same_states_with_bare_exchange_eV": 4.3, "band_gap_with_spin_orbit_eV": 0.71, "least_direct_gap_with_spin_orbit_eV": 0.71}, "ground_state": {"method": "r²SCAN", "program": "dft", "energy_above_hull_meV_per_atom": 0, "band_gap_eV": 0.84, "band_gap_with_spin_orbit_eV": 0.77, "magnetic_order": "none"}, "notes_on_the_results": {"notes": ["On 343 k-points, with the screening and the empty bands cut off at 100 eV, G₀W₀'s gap is an unconverged 0.61 eV between the final edge states. Extrapolating the mesh, from 128 and 343 points, changes that by 0.00 eV. The DFT code's own correction for the incomplete basis, taken from two further runs on that finer mesh, one without it and one with it and with the program's own choice of bands and screening cutoff, changes it by +0.17 eV. The numerical error is about ±0.25 eV, mostly from the basis. The basis's share of that error isn't measured for this crystal, but is taken as 40% of the correction, and at least 0.25 eV.", "The compact d levels of Rh converge very slowly with the basis in GW, so where they form a band edge, the gap rests on the DFT code's correction for that basis, and may be off by a few tenths of an eV. Its accuracy isn't established for Rh, where the error may be larger.", "As is usual, this G₀W₀ takes only the self-energy's diagonal, and linearises the quasiparticle equation. The weights Z are from the runs without the basis correction.", "The DFT code gives the quasiparticle levels and their correction for the basis, and our own scripts extrapolate them in k-points and interpolate them onto a denser mesh of k-points."]}, "run_times": {"this_property": ["G₀W₀@r²SCAN quasiparticle energies with their ground state, 2 runs (3 atoms, 162 bands, 100 eV screening cutoff): 14 s (128 k-points) and 33 s (7×7×7 k-mesh) on 4 vCPUs (Intel Xeon).", "r²SCAN single point with band energies (3 atoms, 7×7×7 k-mesh, bands at 24 k-points): 3 s on 4 vCPUs (AMD EPYC).", "G₀W₀@r²SCAN quasiparticle energies without the basis correction, with their ground state (3 atoms, 7×7×7 k-mesh, 162 bands, 100 eV screening cutoff): 55 s on 4 vCPUs (Intel Xeon).", "G₀W₀@r²SCAN quasiparticle energies with the basis correction, with their ground state (3 atoms, 7×7×7 k-mesh, 121 bands, 100 eV screening cutoff): 58 s on 4 vCPUs (Intel Xeon).", "r²SCAN+SOC single point with band energies (3 atoms, 6×6×6 k-mesh, with a search for the band edges over many further k-points): 7 s on 4 vCPUs (Intel Xeon).", "Together these used 11 vCPU-minutes."]}}